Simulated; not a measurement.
{"formula": "WSeS", "space_group": "P-3m1", "property": "thermal expansion", "method": {"name": "the quasi-harmonic approximation to first order (Grüneisen's relation), by finite displacements in r²SCAN+rVV10", "program": "Our DFT code for the forces and stresses, with our own scripts for the phonons and their sums", "known_error": "In our test of r²SCAN+rVV10 on four simple layered crystals, none of them a halide, a metal or a magnet, the mean coefficient was up to 15% from the measured one, and an axis's up to a third."}, "notes": ["The phonons are frozen waves at the 4 distinct wavevectors of a superlattice 12.8 Å across, in supercells of up to 24 atoms, with the crystal pulled and pushed by up to 0.8%. The modes that bend and part the layers lie in a small part of the zone, so our own scripts interpolate the force constants to a dense mesh, leaving out the long-range field of any polar mode.", "The modes and the stiffness are kept as at 0 K, so above 300 K a real crystal's coefficient usually rises further than these do.", "The full quasi-harmonic approximation, which lets the crystal soften as it swells and here, as a simplification, takes each frequency as a straight line in the strain, tends to overshoot in insulators.", "The listed modes are at the volume of 0 K, and their Grüneisen parameters are for pressure from all sides. A single mode's is less sure than a group's, above all at a low frequency.", "Left out are defects, melting and other changes of phase, and any anharmonicity beyond the modes' shift with strain.", "A mean coefficient is over the directions, and at one temperature unless a range is named. The bulk moduli are Reuss's bound. Those at 0 and 300 K are the static lattice's at those temperatures' volumes, so they have only the softening that comes from swelling. The modes are grouped by frequency, and their Grüneisen parameters are weighted by heat capacity. Those, the thermal pressures and any compliances are at the volume of 0 K with zero-point motion, and the mean coefficient is the thermal pressure over three times the modulus there.", "Wavevectors q are in the reciprocal axes of the conventional cell.", "The values leave out spin–orbit coupling."], "caution": "The crystal's structure or ground state is in some doubt; see the notes after the results.", "structure": {"cell": {"a": 3.234, "c": 12.83}, "sites": [["W", "2d", "1/3", "2/3", 0.2402], ["Se", "2d", "1/3", "2/3", 0.6274], ["S", "2d", "1/3", "2/3", 0.879]], "relaxed_in": "r²SCAN+rVV10", "starting_structure": "a calculated one from the Materials Project"}, "values": {"mean_linear_expansion_at_300_K_1e-6_per_K": 7.2, "expansion_by_axis_at_300_K_1e-6_per_K": {"a": 6.1, "b": 6.1, "c": 9.5}, "thermal_pressure_by_axis_at_300_K_MPa_per_K": {"a": 1.8, "b": 1.8, "c": 0.58}, "compliances_at_0_K_per_TPa": {"S11 + S12": 3.68, "S13": -0.79, "S33": 21.4}, "mean_linear_expansion_by_temperature_1e-6_per_K": {"100 K": 4.7, "200 K": 6.6, "300 K": 7.2, "400 K": 7.5, "500 K": 7.6, "700 K": 7.8, "1000 K": 7.8, "1300 K": 7.9}, "mean_linear_expansion_from_300_to_1000_K_1e-6_per_K": 7.7, "fully_quasi_harmonic_expansion_at_300_K_1e-6_per_K": 7.6, "mean_gruneisen_parameter_at_300_K": 0.45, "mean_frequency_by_third_of_the_modes_cm-1": {"lowest": 113, "middle": 239, "highest": 355}, "gruneisen_parameter_by_third_of_the_modes": {"lowest": 0.7, "middle": 0.3, "highest": 0.3}, "part_of_mean_expansion_by_third_of_the_modes_1e-6_per_K": {"lowest": 4.2, "middle": 1.6, "highest": 1.5}, "thermal_pressure_at_300_K_MPa_per_K": 0.85, "zero_point_swelling_percent_of_volume": 0.31, "volume_at_300_K_Å3_per_atom": 19.51, "density_at_300_K_g_per_cm3": 8.36, "static_bulk_modulus_GPa": 40, "bulk_modulus_at_0_K_GPa": 39, "bulk_modulus_at_300_K_GPa": 37, "heat_capacity_at_constant_pressure_at_300_K_J_per_K_mol_atoms": 22.2, "specific_heat_at_300_K_J_per_g_K": 0.226, "calculated_wavevectors": [{"at": "Γ", "modes_as_cm-1_and_gruneisen_parameter": [[23, 6.6], [23, 6.6], [40, 8.4], [204, 0.18], [204, 0.18], [205, 0.26], [205, 0.26], [283, 0.15], [286, 0.33], [330, 0.22], [330, 0.22], [331, 0.24], [331, 0.24], [420, 0.18], [425, 0.38]]}, {"at": "q = (1/4, 0, 0)", "modes_as_cm-1_and_gruneisen_parameter": [[73, 1.3], [75, 1.2], [84, 0.3], [88, 0.7], [126, 0.3], [128, 0.5], [214, 0.19], [215, 0.27], [230, 0.24], [231, 0.33], [268, 0.23], [269, 0.32], [329, 0.23], [330, 0.29], [345, 0.28], [346, 0.29], [391, 0.24], [396, 0.42]]}, {"at": "M", "modes_as_cm-1_and_gruneisen_parameter": [[112, 0.2], [115, 0.5], [131, 0.2], [136, 0.6], [151, 0.2], [153, 0.3], [221, 0.2], [223, 0.29], [236, 0.28], [240, 0.51], [257, 0.28], [258, 0.37], [327, 0.25], [329, 0.34], [359, 0.26], [363, 0.39], [375, 0.36], [376, 0.41]]}, {"at": "q = (1/4, 1/4, 0)", "modes_as_cm-1_and_gruneisen_parameter": [[122, 0.3], [124, 0.5], [133, 0.4], [133, 0.4], [144, 0.2], [146, 0.4], [232, 0.25], [235, 0.39], [237, 0.23], [239, 0.38], [249, 0.31], [250, 0.35], [337, 0.27], [339, 0.34], [354, 0.31], [354, 0.3], [366, 0.33], [371, 0.45]]}]}, "ground_state": {"method": "r²SCAN+rVV10", "program": "our DFT code", "energy_above_hull_meV_per_atom": 11, "magnetic_order": "none"}, "notes_on_the_results": {"notes": ["As a check, a set that samples the zone more coarsely (the 3 distinct wavevectors of a superlattice 9.7 Å across, in supercells of up to 18 atoms) gives a mean coefficient of 7.2 × 10⁻⁶/K and a mean Grüneisen parameter of 0.44, both at 300 K. Along an axis the two sets' coefficients differ by up to 0.2 × 10⁻⁶/K.", "In the coarser set of wavevectors, the Grüneisen parameters of the groups of modes differ by up to 0.01, and their mean frequencies by up to 1%.", "No mode at these wavevectors has a negative Grüneisen parameter.", "In DFT the crystal has no imaginary mode at the wavevectors that were calculated for these numbers, at the volume that it has at rest. It is stable throughout the zone in the learned potentials PET-OMAD and PET-MAD, on structures that the potentials relaxed and DFT didn't.", "A separate calculation of its harmonic spectrum, by frozen waves, found no imaginary mode at its own wavevectors.", "The remaining notes are on the crystal's structure and ground state.", "Only estimates put some other structures of this formula higher, so one may still be lower. They rest on stored DFT results in VASP's r²SCAN+rVV10, shifted by a fit to the scale of our DFT code's r²SCAN+rVV10. Only the shift depends on structures that a learned potential relaxed.", "At its size, the gap in r²SCAN+rVV10 is typically 20 to 40% too narrow, by our tests, and can be under half the real one."]}, "run_times": {"this_property": ["The learned potential PET-OMAD, relaxation, and quasi-harmonic phonons in supercells (6-atom unit cell): 73 s on 4 vCPUs (AMD EPYC).", "The learned potential PET-MAD, relaxation, and quasi-harmonic phonons in supercells (6-atom unit cell): 74 s on 4 vCPUs (AMD EPYC).", "The learned potential PET-OMat, relaxation (6 atoms): 10 s on 4 vCPUs (AMD EPYC).", "Our DFT code, r²SCAN+rVV10 single point, 16 runs (6 atoms, 676 k-points): 12 to 26 s each on 4 vCPUs (Intel Xeon), summing to 4.6 min.", "Our DFT code, r²SCAN+rVV10 single point, 156 runs: from 8 s (6 atoms, 520 k-points) to 2.7 min (24 atoms, 120 k-points) on 16 vCPUs, summing to 2.6 h.", "Together these used 43 vCPU-hours."]}}